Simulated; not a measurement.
{"formula": "ZnMn2SnO6", "space_group": "R3", "property": "effective masses", "method": {"name": "r²SCAN+U without spin–orbit coupling or phonons, as the bare bands' conductivity masses, averaged over each edge's carriers at 300 K", "program": "Our DFT code and BoltzTraP2 26.3.1", "known_error": "We have no test on magnets, whose masses depend strongly on the functional and the U."}, "notes": ["A carrier's mass is the harmonic mean over directions.", "The distance to the next band is the least at one k-point, among the states within 0.1 eV of the edge.", "A density-of-states mass is that of one band with both spins which would hold as many carriers.", "The moments are held in their order, which a real crystal may have lost at 300 K. Another order, even of nearly the same energy, can halve or double a heavy mass.", "These masses can depend strongly on the U, and with the same U two codes differed by a quarter in one of our tests. Real carriers in such a crystal may hop as small polarons, which are left out.", "Coordinates of k are in the reciprocal axes of the conventional cell.", "The remaining notes are on the crystal's structure and ground state.", "In our tests on oxides, the gap in r²SCAN with a U missed measured ones by 0.5 eV on average, and was about as often too wide as too narrow.", "r²SCAN+U can choose the wrong magnetic order, or give one to a crystal that really has none."], "caution": "Some of these results are doubtful; see the notes after them.", "structure": {"cell": {"a": 5.172, "c": 14.081}, "sites": [["Zn", "3a", 0, 0, 0], ["Mn", "3a", 0, 0, 0.2112], ["Mn", "3a", 0, 0, 0.7251], ["Sn", "3a", 0, 0, 0.5186], ["O", "9b", 0.0356, 0.6971, 0.2818], ["O", "9b", 0.0405, 0.376, 0.7905]], "relaxed_in": "r²SCAN+U (U = 1.7 eV on Mn)", "starting_structure": "a calculated one from the Alexandria database"}, "values": {"electron_mass_mₑ": 1.2, "electron_masses_by_direction_mₑ": {"in the ab plane": 1.3, "along c": 0.96}, "electron_density_of_states_mass_mₑ": 2.6, "effective_density_of_conduction_states_at_300_K_per_cm3": 1.1e+20, "conduction_bottom_at": "near k = (0.18, 0.22, 0.86)", "distance_to_the_next_conduction_band_of_its_spin_eV": 0.37, "distance_to_the_conduction_bottom_of_the_other_spin_eV": 1.26, "hole_mass_mₑ": 1.4, "hole_masses_by_direction_mₑ": {"in the ab plane": 1.2, "along c": 1.6}, "hole_density_of_states_mass_mₑ": 2.3, "effective_density_of_valence_states_at_300_K_per_cm3": 8.9e+19, "valence_top_at": "zone-boundary point k = (0.5, 0, 0.5)", "distance_to_the_next_valence_band_of_its_spin_eV": 0.2, "distance_to_the_valence_top_of_the_other_spin_eV": 1.7}, "ground_state": {"method": "r²SCAN+U", "program": "our DFT code", "energy_above_hull_meV_per_atom": 88, "magnetic_order": "ferromagnetic"}, "repeats": [{"of": "a calculation of effective masses", "report": ["Carrier masses, on the structure that our DFT code relaxed, by BoltzTraP2 on VASP's bands in r²SCAN+U without spin–orbit coupling, whose gap is 0.72 eV. They are averaged over the carriers in all of a band edge's valleys at 300 K, with one relaxation time. Below, k is in the reciprocal axes of the conventional cell.", "Electrons, whose edge lies at a point near k = (0.18, 0.23, 0.86): 1.31 mₑ in the ab plane and 0.97 along c, with a harmonic mean of 1.17. Their density-of-states mass, that of one band with both spins which would hold as many carriers as all their valleys do, is 2.67 mₑ. At the edge's own wavevector, the next band of its spin lies 0.81 eV higher. Among the states within 0.1 eV of the edge, that vertical distance falls to about 0.37 eV. The other spin's edge lies about 1.18 eV higher.", "Holes, whose edge lies at the zone-boundary point k = (0.5, 0, 0.5): 1.26 mₑ in the ab plane and 1.67 along c, with a harmonic mean of 1.37. Their density-of-states mass, that of one band with both spins which would hold as many carriers as all their valleys do, is 2.37 mₑ. At the edge's own wavevector, the next band of its spin lies 0.27 eV lower. Among the states within 0.1 eV of the edge, that vertical distance falls to about 0.19 eV. The other spin's edge lies about 1.77 eV lower.", "Each run chooses its own uniform k-mesh, which here has 448 points, so part of any difference from another run may be the mesh's.", "These masses can depend strongly on the U, and with the same U two codes differed by a quarter in one of our tests. Real carriers in such a crystal may hop as small polarons, which are left out."], "run_times": {"this_calculation": ["Our DFT code, r²SCAN+U single point (10 atoms, 98 k-points, spin-polarised): 8 s on 4 vCPUs (AMD EPYC).", "BoltzTraP2, band interpolation and Boltzmann transport (10 atoms, 4 bands, 576 irreducible k-points): 8 s on 4 vCPUs (Intel Xeon)."]}}], "notes_on_the_results": {"notes": ["The gap of these bands, 0.73 eV, is well under HSE06's, 1.52, but HSE06 can overstate the gaps of such compounds, so either may be the nearer."]}, "run_times": {"this_property": ["Our DFT code, r²SCAN+U single point with band energies, 6 runs (10 atoms, 432 k-points, spin-polarised): from 11 s (bands at 1 k-point) to 38 s (bands at 283 k-points) on 16 vCPUs (AMD EPYC), summing to 2.6 min.", "BoltzTraP2, band interpolation and Boltzmann transport (10 atoms, 4 bands, 574 irreducible k-points): 8 s on 4 vCPUs (Intel Xeon).", "Together these used 42 vCPU-minutes."]}}